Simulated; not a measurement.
{"material": "amorphous Zr₀.₆Si₀.₄O₁.₂₂N₀.₅₂ on GaN", "family": "amorphous insulators on GaN and silicon carbide", "design": {"channel": "GaN", "host": "Zr", "guest": "Si", "share": 0.4, "nitrogen": 0.3}, "what": "one cell of amorphous Zr₀.₆Si₀.₄O₁.₂₂N₀.₅₂", "formula": "Zr24N20O50Si16", "method": "Quenched from the melt with the learned potential PET-MAD, which also gave the vibrations, and relaxed with its cell in r²SCAN (our DFT code). The gap with vibrations is from one snapshot, so its difference from the gap at rest is noisy. A gap is at Γ. It passes over one filled level for every 20 anions, and up to as many empty ones that are spread over fewer than ten atoms. The optical permittivity is from r²SCAN in VASP.", "check_against_measurements": {"summary": "Barriers for holes were compared with 18 photoemission values from three groups, mostly of simple oxides on GaN. A change of insulator within one group's values was 0.63 eV off, against 1.03 eV for predicting no change, but among the metal oxides alone it was hardly better than predicting no change. Barriers for electrons failed the same check (1.6 eV off, no better than no change), and oxynitrides, the interface's own dipole and the other properties are unchecked.", "properties": {"barrier for holes": {"bar": "missed, with an error in a change of 0.63 eV, where 0.5 was allowed and predicting no change gives 1.03", "least_change_taken_as_resolved": "0.65 eV"}}, "failed": {"barrier for electrons": "an error in a change of 1.63 eV, against a bar of 0.50 and 1.60 for predicting no change"}}, "known_limit": "Against 12 measured cases on GaN and SiC, ten of this method's conduction edges were within about 0.8 eV, as often high as low. MgO's was about 3 eV too low, and that of an oxide of Al and Ti 1.5 eV too high. So a change in the barrier for electrons between insulators was no better than predicting none.", "caveats": ["By our own rule, a cell is partly crystallised if its cations' strongest Bragg peak is over half a perfect crystal's. Glassy ones have 0.15 to 0.4 of it, and some lie between.", "The hybrid's gaps of these glasses can miss those of real films by about 2 eV either way. Silica's is 9.9 eV against a measured 8.9 (Afanas'ev and Stesmans, 2000), and MgO's barriers on GaN are 2.3 eV for holes and 0.1 for electrons, against a measured 1.2 and 2.8 (Supardan and colleagues, 2019)."], "quench_ps": 13.8, "partly_crystallised": false, "density_g_cm3": 3.776, "optical_permittivity_zz": 3.706, "gap_ev": {"r2scan": 3.632, "hse06": 4.58, "dielectric_dependent_pbe0": 5.517, "dielectric_dependent_pbe0_with_vibrations": 5.323}, "cations": {"Si": {"anions_around": 4.0, "median_bond_angstrom": 1.681}, "Zr": {"anions_around": 5.875, "median_bond_angstrom": 2.129}}, "largest_force_left_ev_angstrom": 0.043, "structure_from_learned_potential": {"lattice_angstrom": [[11.792, 0.0, 0.0], [0.0, 11.792, 0.0], [0.0, 0.0, 11.792]], "sites_fractional": [["O", 0.62, 0.5489, 0.9347], ["O", 0.5518, 0.3532, 0.8208], ["O", 0.9978, 0.6918, 0.0594], ["O", 0.398, 0.5055, 0.9996], ["O", 0.1777, 0.2677, 0.1435], ["Si", 0.9417, 0.1228, 0.8938], ["O", 0.9517, 0.261, 0.509], ["N", 0.5908, 0.4084, 0.1232], ["O", 0.1521, 0.4203, 0.6544], ["Zr", 0.1867, 0.6439, 0.8473], ["N", 0.9807, 0.2517, 0.8458], ["Si", 0.9657, 0.6486, 0.3917], ["N", 0.4691, 0.7498, 0.1333], ["O", 0.9366, 0.0859, 0.2573], ["Zr", 0.9112, 0.2384, 0.3477], ["O", 0.7969, 0.4895, 0.0788], ["Si", 0.4894, 0.4479, 0.2205], ["Zr", 0.8911, 0.2987, 0.032], ["Si", 0.048, 0.918, 0.7527], ["Zr", 0.9491, 0.8311, 0.98], ["Zr", 0.6686, 0.7546, 0.8171], ["O", 0.7645, 0.1464, 0.3687], ["O", 0.2942, 0.7107, 0.9489], ["Zr", 0.8074, 0.9885, 0.727], ["O", 0.4939, 0.5766, 0.2669], ["N", 0.3814, 0.8846, 0.776], ["O", 0.3552, 0.0999, 0.7518], ["O", 0.7106, 0.6076, 0.7236], ["O", 0.9165, 0.6864, 0.6536], ["O", 0.3168, 0.2601, 0.9702], ["O", 0.7249, 0.5326, 0.4741], ["Si", 0.1905, 0.5651, 0.3099], ["O", 0.3457, 0.3697, 0.723], ["O", 0.6282, 0.7314, 0.4139], ["N", 0.8413, 0.7566, 0.8677], ["N", 0.1317, 0.4836, 0.2009], ["Zr", 0.6149, 0.0974, 0.4382], ["Zr", 0.9557, 0.54, 0.1246], ["Zr", 0.2705, 0.413, 0.0536], ["O", 0.557, 0.1474, 0.8051], ["Zr", 0.6968, 0.2452, 0.7824], ["O", 0.9385, 0.4189, 0.6742], ["O", 0.7206, 0.9375, 0.3496], ["N", 0.943, 0.5213, 0.4677], ["O", 0.1703, 0.9735, 0.7284], ["Zr", 0.3069, 0.4992, 0.6089], ["O", 0.3649, 0.4008, 0.1946], ["Si", 0.9499, 0.7, 0.7894], ["Zr", 0.5085, 0.8379, 0.4553], ["O", 0.5685, 0.2354, 0.5177], ["N", 0.5909, 0.9633, 0.1377], ["N", 0.903, 0.7661, 0.444], ["O", 0.5466, 0.9867, 0.5605], ["Zr", 0.8224, 0.5215, 0.6224], ["Si", 0.4116, 0.6868, 0.2484], ["N", 0.9589, 0.915, 0.6406], ["Zr", 0.0532, 0.3906, 0.5194], ["Zr", 0.511, 0.001, 0.7231], ["Si", 0.2842, 0.9884, 0.8034], ["O", 0.6498, 0.9248, 0.7907], ["N", 0.8671, 0.6042, 0.2858], ["O", 0.6034, 0.7854, 0.9724], ["Zr", 0.7581, 0.7703, 0.3274], ["Zr", 0.7437, 0.0414, 0.2124], ["O", 0.7104, 0.7757, 0.165], ["Zr", 0.4068, 0.2582, 0.8219], ["O", 0.7589, 0.8412, 0.6262], ["N", 0.9756, 0.1413, 0.0322], ["N", 0.4998, 0.675, 0.7962], ["Zr", 0.6667, 0.2937, 0.2356], ["Si", 0.8226, 0.4966, 0.377], ["O", 0.1904, 0.4774, 0.9011], ["O", 0.7679, 0.2014, 0.1326], ["Si", 0.4961, 0.0347, 0.2213], ["O", 0.7363, 0.3459, 0.9363], ["O", 0.0956, 0.3082, 0.3596], ["O", 0.2851, 0.6324, 0.2361], ["Zr", 0.455, 0.6599, 0.976], ["Si", 0.8861, 0.8082, 0.5795], ["Zr", 0.0457, 0.4034, 0.8163], ["Si", 0.6779, 0.4526, 0.0155], ["Si", 0.0949, 0.3456, 0.2259], ["Si", 0.3972, 0.7471, 0.7201], ["N", 0.2856, 0.6492, 0.7021], ["N", 0.4846, 0.4915, 0.5903], ["N", 0.9554, 0.3388, 0.1939], ["O", 0.4508, 0.7762, 0.5972], ["Si", 0.5922, 0.8224, 0.108], ["O", 0.3971, 0.7648, 0.3586], ["N", 0.7785, 0.3661, 0.3492], ["Zr", 0.5954, 0.4005, 0.4969], ["N", 0.9651, 0.9879, 0.8497], ["N", 0.5831, 0.1424, 0.2638], ["O", 0.8969, 0.9413, 0.1071], ["O", 0.0075, 0.5801, 0.8181], ["Si", 0.9894, 0.046, 0.137], ["O", 0.2212, 0.5048, 0.4365], ["O", 0.6989, 0.393, 0.6596], ["O", 0.3754, 0.0681, 0.1632], ["O", 0.0937, 0.6606, 0.3458], ["Zr", 0.2427, 0.1127, 0.0755], ["O", 0.9907, 0.4353, 0.9873], ["O", 0.254, 0.0225, 0.9328], ["Zr", 0.5673, 0.5086, 0.748], ["O", 0.1214, 0.0095, 0.1413], ["O", 0.7989, 0.1236, 0.8684], ["O", 0.7389, 0.1222, 0.6564], ["O", 0.535, 0.3795, 0.3347], ["O", 0.4817, 0.9834, 0.3529], ["N", 0.0629, 0.788, 0.8233]]}, "structure_after_r2scan": {"lattice_angstrom": [[11.876, 0.05, 0.194], [0.05, 11.864, -0.036], [0.194, -0.036, 11.611]], "sites_fractional": [["O", 0.6198, 0.547, 0.9375], ["O", 0.5478, 0.3525, 0.8202], ["O", 0.9977, 0.6908, 0.0601], ["O", 0.3992, 0.5095, 0.0003], ["O", 0.1744, 0.2682, 0.1384], ["Si", 0.9473, 0.1244, 0.8907], ["O", 0.9462, 0.2671, 0.5109], ["N", 0.5881, 0.4051, 0.1253], ["O", 0.1554, 0.4214, 0.649], ["Zr", 0.1899, 0.6461, 0.8559], ["N", 0.9953, 0.2504, 0.8452], ["Si", 0.962, 0.6459, 0.3889], ["N", 0.4779, 0.7485, 0.1408], ["O", 0.9338, 0.0908, 0.2608], ["Zr", 0.9052, 0.2438, 0.3489], ["O", 0.7933, 0.4847, 0.0806], ["Si", 0.4845, 0.4445, 0.2243], ["Zr", 0.8894, 0.3, 0.0289], ["Si", 0.0478, 0.9157, 0.7514], ["Zr", 0.9447, 0.8286, 0.9834], ["Zr", 0.6756, 0.7562, 0.8112], ["O", 0.7569, 0.1551, 0.3641], ["O", 0.2982, 0.7157, 0.9521], ["Zr", 0.8093, 0.9917, 0.7293], ["O", 0.4853, 0.5718, 0.2742], ["N", 0.3818, 0.8837, 0.775], ["O", 0.3564, 0.0967, 0.7466], ["O", 0.7124, 0.6039, 0.726], ["O", 0.922, 0.681, 0.6546], ["O", 0.3207, 0.26, 0.9692], ["O", 0.7221, 0.5379, 0.4803], ["Si", 0.1892, 0.5655, 0.304], ["O", 0.3428, 0.3682, 0.7194], ["O", 0.6247, 0.7353, 0.4008], ["N", 0.8425, 0.75, 0.8718], ["N", 0.1323, 0.4833, 0.1949], ["Zr", 0.6122, 0.0954, 0.4409], ["Zr", 0.9524, 0.5384, 0.1221], ["Zr", 0.2739, 0.4135, 0.0538], ["O", 0.5546, 0.1481, 0.8022], ["Zr", 0.6929, 0.2462, 0.7774], ["O", 0.9427, 0.422, 0.678], ["O", 0.7224, 0.9434, 0.3518], ["N", 0.9394, 0.5184, 0.464], ["O", 0.1704, 0.9707, 0.7259], ["Zr", 0.3103, 0.4999, 0.6063], ["O", 0.3618, 0.3983, 0.1975], ["Si", 0.9549, 0.6964, 0.7914], ["Zr", 0.5026, 0.8371, 0.4524], ["O", 0.5678, 0.2347, 0.5232], ["N", 0.5947, 0.9629, 0.1376], ["N", 0.8988, 0.7628, 0.4449], ["O", 0.5481, 0.9802, 0.5618], ["Zr", 0.8234, 0.5177, 0.6245], ["Si", 0.4097, 0.685, 0.2526], ["N", 0.9586, 0.9102, 0.6404], ["Zr", 0.0536, 0.3913, 0.5173], ["Zr", 0.5146, 0.9981, 0.7273], ["Si", 0.2836, 0.9875, 0.7989], ["O", 0.6537, 0.9296, 0.7965], ["N", 0.864, 0.6052, 0.2844], ["O", 0.6063, 0.7862, 0.9704], ["Zr", 0.7607, 0.7767, 0.3247], ["Zr", 0.7441, 0.045, 0.2096], ["O", 0.7196, 0.7804, 0.1587], ["Zr", 0.4054, 0.2563, 0.8153], ["O", 0.7605, 0.831, 0.6394], ["N", 0.969, 0.1414, 0.0327], ["N", 0.5045, 0.6774, 0.7984], ["Zr", 0.6625, 0.2923, 0.2391], ["Si", 0.8169, 0.5, 0.3774], ["O", 0.1934, 0.4791, 0.905], ["O", 0.7655, 0.2046, 0.1301], ["Si", 0.4962, 0.0347, 0.2207], ["O", 0.7358, 0.3461, 0.9315], ["O", 0.0917, 0.3097, 0.3566], ["O", 0.2847, 0.6341, 0.2299], ["Zr", 0.4569, 0.6632, 0.9799], ["Si", 0.8871, 0.8023, 0.5838], ["Zr", 0.0541, 0.4029, 0.8136], ["Si", 0.6764, 0.4504, 0.0163], ["Si", 0.0915, 0.3475, 0.2219], ["Si", 0.4005, 0.7449, 0.7229], ["N", 0.2912, 0.6462, 0.7078], ["N", 0.4873, 0.4914, 0.5944], ["N", 0.9525, 0.3439, 0.1934], ["O", 0.4569, 0.7677, 0.5968], ["Si", 0.5979, 0.8226, 0.1078], ["O", 0.3877, 0.7616, 0.3653], ["N", 0.7701, 0.3704, 0.3536], ["Zr", 0.5981, 0.3988, 0.4975], ["N", 0.9637, 0.9874, 0.8501], ["N", 0.5818, 0.1402, 0.2644], ["O", 0.9, 0.9426, 0.113], ["O", 0.0166, 0.5803, 0.8201], ["Si", 0.9893, 0.0496, 0.1385], ["O", 0.2193, 0.5068, 0.4305], ["O", 0.7013, 0.3897, 0.659], ["O", 0.3781, 0.0682, 0.1615], ["O", 0.0894, 0.6589, 0.3407], ["Zr", 0.2466, 0.1146, 0.0753], ["O", 0.9854, 0.4365, 0.982], ["O", 0.252, 0.0243, 0.9306], ["Zr", 0.5671, 0.5102, 0.7531], ["O", 0.1214, 0.0184, 0.1424], ["O", 0.8063, 0.1326, 0.858], ["O", 0.7361, 0.1173, 0.6509], ["O", 0.5284, 0.3757, 0.3392], ["O", 0.478, 0.9841, 0.354], ["N", 0.063, 0.7876, 0.8235]]}, "run_times": ["r²SCAN and HSE06 on the channel's crystal in our DFT code (4 atoms): 11 s on 16 vCPUs (Intel Xeon).", "melt, quench and vibrations of the glass with PET-MAD, 6 runs (110 atoms): 3,071 to 3,466 s each on 4 vCPUs (AMD EPYC).", "r²SCAN relaxation of the glass in our DFT code, 6 runs (110 atoms): 198 to 617 s each on 16 vCPUs (AMD EPYC, Intel Xeon).", "levels of the glass in our DFT code, once with HSE06 and twice with dielectric-dependent PBE0, 6 runs (110 atoms): 205 to 353 s each on 16 vCPUs (AMD EPYC, Intel Xeon).", "melt and quench of the insulator on the channel with PET-MAD, 10 runs (291 atoms): 1,126 to 1,804 s each on 16 vCPUs (AMD EPYC, Intel Xeon).", "r²SCAN relaxation of the stack in our DFT code, 10 runs (381 atoms): 379 to 1,571 s each on 16 vCPUs (Intel Xeon)."]}